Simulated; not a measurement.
{"formula": "BaSnO3", "space_group": "Pm-3m", "property": "a first look at the mean thermal expansion and, from orthorhombic up, each axis's", "method": {"name": "quasi-harmonic phonons in a learned potential, starting from the crystal as relaxed in r²SCAN", "program": "the learned potential PET-MAD", "settings": {"potential": "PET-MAD"}, "run_in": "PET-MAD", "by_quantity": ["bulk modulus: PET-MAD, Reuss's bound at 300 K, on a structure that the potential relaxed and DFT didn't", "Grüneisen parameter, linear thermal expansion: PET-MAD, quasi-harmonic to first order, on a structure that the potential relaxed and DFT didn't, at 300 K", "heat capacity: PET-MAD, quasi-harmonic to first order, at constant pressure, on a structure that the potential relaxed and DFT didn't, at 300 K", "mean linear thermal expansion: PET-MAD, quasi-harmonic to first order, on a structure that the potential relaxed and DFT didn't"], "in_general": "The potential, not DFT, relaxes the crystal, whose phonons are calculated with it pulled and pushed. Grüneisen's relation gives the expansion, at the volume of 0 K. A potential's phonons can change erratically with strain. Which axis expands most is often wrong. The potential gives the forces and stresses. Our own scripts relax the crystal and take its compliance and force constants by finite differences, phonopy interpolates those, and the scripts sum over the modes.", "caveats": ["This first-order formula was chosen here over the full quasi-harmonic one because it matched measured expansions better, and this crystal may have been among those compared."]}, "values": {"mean_linear_thermal_expansion_at_300_K_by_a_learned_potential_in_10⁻⁶/K": 8.9, "mean_linear_thermal_expansion_from_300_to_1000_K_by_a_learned_potential_in_10⁻⁶/K": 10.2, "mean_Grüneisen_parameter_at_300_K_by_a_learned_potential": 1.65, "thermal_pressure_coefficient_at_300_K_by_a_learned_potential_in_MPa/K": 4.0, "Reuss_bulk_modulus_at_300_K_by_a_learned_potential_in_GPa": "146.8 (and 154.3 at 0 K without vibrations)", "heat_capacity_at_constant_pressure_at_300_K_by_a_learned_potential_in_J/(K·mol_of_atoms)": 21.0, "thermal_expansion_along_a_at_300_K_by_a_learned_potential_in_10⁻⁶/K": 8.9, "thermal_expansion_along_b_at_300_K_by_a_learned_potential_in_10⁻⁶/K": 8.9, "thermal_expansion_along_c_at_300_K_by_a_learned_potential_in_10⁻⁶/K": 8.9}, "structure": {"cell": {"a": 4.131}, "sites": [["Ba", "1a", 0, 0, 0], ["Sn", "1b", 0.5, 0.5, 0.5], ["O", "3c", 0, 0.5, 0.5]], "relaxed_in": "r²SCAN", "starting_structure": "a measured one from the Crystallography Open Database"}, "notes_on_the_results": {"notes": ["Thermal expansion, quasi-harmonic to first order, in the learned potential PET-MAD, which learned r²SCAN. The potential itself relaxed the crystal, to 14.10 Å³ per atom, and every value here is for that structure, which DFT didn't relax. The phonons are on a dense mesh, with the crystal pulled and pushed a little. It leaves out electrons, spins, defects, melting and other changes of phase, and any anharmonicity beyond the modes' shift with strain.", "At 300 K the mean linear coefficient is 8.9 × 10⁻⁶/K. The mean coefficient is 4.7 at 100 K, 7.5 at 200 K, 9.6 at 400 K, 10.1 at 500 K, 10.5 at 700 K, 10.7 at 1000 K and 10.8 at 1300 K, and averages 10.2 from 300 to 1000 K. The modes and the stiffness are kept as at 0 K, so a real crystal's coefficient usually rises further when hot.", "At 300 K the coefficient is the mean Grüneisen parameter, 1.65, times the heat capacity, 2.42 J/(K cm³), over three times the bulk modulus, 149.9 GPa by Reuss's bound, all at the volume that zero-point motion gives at 0 K. The first two multiply to the thermal pressure coefficient, by which the pressure rises at fixed volume: 4.00 MPa/K.", "The lowest third of the modes, at 118 cm⁻¹ on average and with 57% of their kinetic energy on Ba, have a Grüneisen parameter of 1.89, and add 4.0 × 10⁻⁶/K to the mean coefficient. For the middle third (239 cm⁻¹, 64% on O) those are 1.34 and 2.6, and for the highest (509 cm⁻¹, 94% on O) 1.72 and 2.3.", "Zero-point motion changes the static crystal's volume by +0.71%, and warming to 300 K by a further +0.50%. That takes the bulk modulus from the static crystal's 154.3 GPa to 146.8. The heat capacity at 300 K is 20.7 J/(K·mol of atoms) at constant volume, and 21.0 at constant pressure."]}, "run_times": {"this_calculation": ["The learned potential PET-MAD, relaxation (5 atoms): 7 s on 4 vCPUs (AMD EPYC).", "The learned potential PET-MAD, relaxation, and quasi-harmonic phonons in supercells (5-atom unit cell): 49 s on 4 vCPUs (AMD EPYC).", "Together these used 3.7 vCPU-minutes."]}}